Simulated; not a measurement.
{"material": "amorphous In₁₄Ge₁₁Te₇₅", "nominal_atomic_percent": {"Ge": 11.0, "In": 14.0, "Te": 75.0}, "how_its_cells_were_made": "A learned potential (a NEP) cooled 6 melts of about 100 atoms (starting temperature 1200 K) at 0.7 K/ps, under 0.3 GPa, and another, PET-MAD, annealed them. VASP, in r²SCAN+rVV10 without spin, then relaxed each glass's atoms and volume at 0 K. The melts were cooled under a load, which was chosen to bring six trial glasses near their measured densities. So fast a quench leaves more disorder than a real glass has, and the composition may really crystallise or unmix.", "cell": "Number 6 of 6. One cell's values scatter about the glass's.", "atoms_in_the_cell": {"Ge": 11, "In": 14, "Te": 75}, "structure": {"method": "A learned potential's quench, last relaxed in r²SCAN+rVV10 by our DFT code.", "cubic_cell_side_angstrom": 15.256, "positions_angstrom": {"Ge": [[0.21, 14.37, 8.2], [11.33, 3.11, 8.24], [3.56, 11.07, 5.73], [5.49, 12.22, 13.37], [12.67, 6.77, 9.57], [8.85, 14.65, 12.86], [11.93, 4.36, 6.22], [5.67, 14.64, 3.82], [10.46, 2.01, 11.3], [2.79, 4.62, 13.32], [4.55, 0.63, 14.13]], "In": [[10.54, 11.2, 8.69], [2.03, 3.95, 2.14], [13.22, 10.11, 0.72], [3.74, 0.32, 7.29], [1.22, 7.47, 14.63], [1.9, 7.71, 4.09], [4.22, 7.53, 7.9], [4.63, 3.41, 10.19], [4.14, 10.62, 1.57], [7.95, 6.38, 5.69], [11.43, 11.69, 3.9], [12.64, 8.96, 6.55], [11.1, 9.42, 12.55], [7.61, 2.31, 7.0]], "Te": [[13.34, 2.19, 9.71], [7.4, 4.95, 8.21], [1.46, 1.37, 8.59], [2.43, 6.91, 12.13], [14.19, 9.16, 9.43], [12.39, 11.9, 6.61], [10.69, 10.75, 14.99], [10.04, 4.66, 9.87], [2.51, 2.53, 11.83], [13.05, 14.72, 9.04], [1.09, 5.14, 4.43], [13.61, 6.22, 6.95], [3.98, 1.33, 4.73], [12.99, 2.06, 5.28], [4.52, 4.71, 7.58], [10.96, 8.81, 3.94], [0.55, 13.87, 5.64], [7.27, 1.89, 4.16], [14.07, 0.69, 14.57], [9.93, 1.19, 3.59], [14.56, 5.23, 10.78], [7.67, 9.22, 13.95], [5.69, 5.85, 4.14], [9.95, 1.0, 7.73], [10.49, 2.16, 0.95], [5.94, 9.37, 9.06], [1.44, 7.6, 8.06], [4.53, 3.08, 1.4], [14.81, 9.51, 13.73], [1.25, 4.95, 8.82], [11.85, 3.15, 13.38], [4.55, 8.37, 5.11], [13.32, 7.89, 2.52], [7.85, 3.38, 15.06], [4.42, 10.22, 11.21], [7.78, 1.71, 12.3], [2.9, 11.74, 14.53], [1.12, 1.23, 2.68], [1.31, 12.42, 9.61], [12.76, 7.21, 13.11], [6.04, 14.04, 0.35], [9.03, 13.16, 3.53], [12.52, 11.1, 10.74], [4.47, 14.25, 11.76], [6.23, 5.14, 11.63], [8.49, 9.22, 6.07], [0.46, 1.72, 5.54], [3.01, 7.92, 1.47], [8.0, 12.38, 11.8], [10.43, 6.44, 0.59], [10.29, 5.47, 13.04], [0.65, 4.63, 14.94], [12.26, 4.38, 1.48], [11.35, 14.56, 12.12], [6.73, 9.55, 1.69], [12.42, 13.57, 14.72], [14.98, 9.54, 4.46], [8.42, 12.92, 9.12], [6.68, 13.58, 6.17], [5.89, 1.12, 8.96], [5.29, 4.83, 14.41], [4.43, 12.83, 7.65], [3.34, 12.52, 3.51], [7.08, 11.16, 3.91], [8.82, 14.19, 0.14], [13.63, 1.53, 1.92], [13.61, 12.49, 2.22], [10.22, 8.4, 8.24], [10.1, 5.02, 4.49], [1.01, 11.16, 6.57], [8.78, 8.35, 11.47], [5.08, 8.42, 13.22], [1.7, 13.93, 11.9], [2.57, 14.38, 0.14], [8.0, 5.6, 1.69]]}}, "density": {"method": "The volume that VASP's r²SCAN+rVV10 gave after the learned potential's quench.", "known_error": "It was about 4% under the measured density in 32 chalcogenide glasses and films.", "g_per_cm3": 5.6}, "thermal_conductivity": {"method": "Calculated by the harmonic theory of Allen and Feldman, in r²SCAN+rVV10 without spin, by our plane-wave PAW DFT code. That relaxed the cell's atoms again at its volume, to 0.003 eV/Å, and found its force constants by perturbation theory, at 300 eV and Γ. They were interpolated to 4×4×4 wavevectors. The long-ranged forces of the Born charges are left out in this cell, where the filled and empty levels at that k-point, which may be a defect's, lie within 0.5 eV, and the levels there are smeared by 0.05 eV. A mode's diffusivity sums its couplings to the others by the heat flux, and we gave that sum's delta function a Gaussian's standard deviation of 0.27 meV, which is four spacings of the lower half of the modes. The modes have Bose–Einstein statistics, and the structure is frozen at every temperature. Anharmonicity, the long free paths of sound waves, any electrons' heat and a film's interfaces are left out.", "known_error": "It usually reads low, and it failed its check on changes. For about 35 chalcogenide glasses and films at room temperature, it gave a median of about 0.75 of the measured value, and 0.6 to 1.15 for eight in ten. Most bulk selenides read about 0.7, as did Ge₂Sb₂Te₅, the best-measured film, while one laboratory's films and two Te-rich glasses mostly read high. It followed the changes among bulk Ge–Ga–Se glasses, but among like tellurides it did worse than assuming none. Other temperatures are unchecked, and many such glasses soften or crystallise below 600 K.", "at_300_k_w_per_m_k": 0.133, "along_x_y_and_z_at_300_k_w_per_m_k": [0.136, 0.126, 0.137], "by_temperature_w_per_m_k": {"100 K": 0.126, "150 K": 0.13, "200 K": 0.132, "250 K": 0.133, "300 K": 0.133, "400 K": 0.133, "500 K": 0.134, "600 K": 0.134}}, "run_times": ["r²SCAN+rVV10 relaxation, perturbation theory and Allen–Feldman sums in our DFT code (100 atoms): 3,369 s on 16 vCPUs (AMD EPYC)."]}